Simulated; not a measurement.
{"formula": "Cu2WSe4", "space_group": "P-42m", "property": "band gap", "method": {"name": "HSE06, without phonons or spin–orbit coupling, but for the values that name the coupling", "program": "dft", "known_error": "In our tests on nine compounds of Cu with an early transition metal, HSE06 was usually too wide, by 0.3 eV on average, and in two such oxides of Ag it was within 0.25."}, "notes": ["The change that spin–orbit coupling makes to the gap is from HSE06 made self-consistent with it."], "caution": "The crystal's structure or ground state is in some doubt; see the notes after the results.", "structure": {"cell": {"a": 5.511, "c": 5.514}, "sites": [["Cu", "2e", 0.5, 0, 0], ["W", "1a", 0, 0, 0], ["Se", "4n", 0.2433, 0.2433, 0.2559]], "relaxed_in": "r²SCAN+rVV10", "starting_structure": "a calculated one from the Alexandria database"}, "values": {"band_gap_eV": 1.65, "gap_type": "indirect", "valence_top_at": "A", "conduction_bottom_at": "X", "least_direct_gap_eV": 2.13, "least_direct_gap_at": "X", "band_gap_with_spin_orbit_eV": 1.6, "least_direct_gap_with_spin_orbit_eV": 2.12}, "ground_state": {"method": "r²SCAN+rVV10", "program": "dft", "energy_above_hull_meV_per_atom": 14, "band_gap_eV": 1.09, "band_gap_with_spin_orbit_eV": 1.05, "magnetic_order": "none"}, "notes_on_the_results": {"notes": ["The remaining notes are on the crystal's structure and ground state.", "Another structure of this formula, one from the Materials Project in space group I-42m, lies 8 meV per atom below the crystal."]}, "run_times": {"this_property": ["HSE06 single point with band energies, 2 runs (7 atoms): 15 s (3×3×3 k-mesh, bands at 2 k-points) and 40 s (5×5×5 k-mesh, bands at 8 k-points) on 16 vCPUs (AMD EPYC).", "HSE06+SOC single point with band energies (7 atoms, 3×3×3 k-mesh, bands at 2 k-points): 76 s on 16 vCPUs (AMD EPYC).", "Together these used 35 vCPU-minutes."]}}